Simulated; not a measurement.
{"formula": "YCuS2", "space_group": "Pnma", "property": "point defect", "of": {"defect": "N on S's site", "site": ["S", "4c", 0.2979, 0.25, 0.2562]}, "method": {"name": "r²SCAN supercell at one k-point, searched from several starting structures in PBEsol, corrected for its size, and set against HSE06's band edges", "program": "VASP 6.6.1, with our DFT code for the band edges and the permittivity, and pydefect 0.10.1 for the correction", "known_error": "Twenty-four acceptors' levels were 0.26 eV from measured ones on average, and mostly too deep; formation energies were 0.5 eV off for Schottky and Frenkel pairs, nearly all in halides, and a like calculation of neutral oxygen vacancies was 0.8 eV off."}, "notes": ["Charges from +1 to −1 were calculated, in a supercell of 64 atoms whose images lie 10.1 Å apart. There, at one mean-value k-point, away from Γ, VASP relaxed nine defect structures with PBEsol, and then, with r²SCAN, the best at each charge that the defect held. A relaxation stops, often at its first step in the second functional, once it is predicted to gain under 4 meV more in the first or 8 meV in the second, and that gain is counted. One that runs out of steps may have up to 50 meV left. The size correction (after Kumagai and Oba) uses a static permittivity of 13.3 to 16.0 by axis. Of two sites it is on the one that is lowest at a charge of −1, by 0.24 eV in PBEsol. Its other charges were started only there, and on another site its levels may differ.", "N₂ is taken as no richer than at 1000 K and 1 bar, and all else is at 0 K.", "The remaining notes are on the crystal's structure and ground state.", "r²SCAN puts Cu's and Ag's filled d levels too high, so such a compound's gap is typically 0.6 to 1.1 eV too narrow, and can close."], "caution": "Some of these results are doubtful; see the notes after them.", "structure": {"cell": {"a": 13.454, "b": 3.946, "c": 6.245}, "sites": [["Y", "4c", 0.1345, 0.25, 0.0023], ["Cu", "4c", 0.4565, 0.25, 0.1218], ["S", "4c", 0.2979, 0.25, 0.2562], ["S", "4c", 0.4612, 0.25, 0.7461]], "relaxed_in": "r²SCAN", "starting_structure": "a measured one from the Crystallography Open Database"}, "values": {"host_band_gap_eV": 2.67, "stable_charges": [0, -1], "further_charges_may_be_stable": true, "transition_levels": [{"charges": "0/-1", "above_valence_band_eV": null, "below_conduction_band_eV": null}], "formation_energy_with_fermi_level_at_valence_band_top_eV": {"+1": 3.9, "0": null, "-1": 3.18}, "formation_energy_with_fermi_level_in_mid_gap_eV": 1.84, "growth_for_these_energies": {"favours_the_defect": "most", "chemical_potentials_from_elements_at_0_K_eV": {"N": -1.03, "S": -0.79}, "in_equilibrium_with": ["elemental Cu", "N₂ gas at 1000 K and 1 bar", "solid Y₂S₃ (structure by analogy)"]}}, "ground_state": {"method": "r²SCAN", "program": "our DFT code", "energy_above_hull_meV_per_atom": 0, "magnetic_order": "none"}, "notes_on_the_results": {"notes": ["Aligned by the mean electrostatic potential, HSE06's valence-band top lies 0.65 eV below r²SCAN's, and its conduction-band bottom 0.10 eV above r²SCAN's, whose gap is 1.92 eV with the supercell's settings. Unless it is said below, a deep level stays put while those edges move, so its depth changes by that edge's shift.", "The level (0/−1) isn't settled: at a charge of 0, the search for a trapped hole found only one that has at most a quarter of its orbital on any one atom, and whose depth this method can't give. It isn't known whether the defect can turn positive.", "At a charge of −1, it has 1 Cu at 2.02 Å and 3 Y at 2.20 to 2.23 Å, where S had 1 Cu at 2.29 Å and 3 Y at 2.66 to 2.71 Å, and one Y atom has moved 0.7 Å towards the defect's site.", "At a charge of +1 it or the atoms near it can rearrange, but the best such structure that was found misses being stable by 0.79 eV where it comes nearest: it has 1 S at 1.76 Å, 1 Cu at 2.05 Å and 2 Y at 2.19 Å, where S had 1 Cu at 2.29 Å and 3 Y at 2.66 to 2.71 Å (of which 1 Y is now 4.96 Å away), and lies 2.1 Å off the site, and one Cu atom has moved 0.9 Å off its site.", "These further numbers aren't settled. At a charge of 0 the search for a trapped hole found one that is bound by 0.22 eV, but only 14% of it lies on its leading atom. The distortion that traps the hole costs 0.14 eV, so that its light would peak at 2.31 eV.", "These numbers aren't settled, and are only for information. With the Fermi level at the valence-band top, the formation energy came out at 3.11 eV or less at a charge of 0. A bound isn't a run's energy, but that of the next charge with a weakly bound carrier added.", "Only the nearest neighbours are listed, so longer bonds may be left out. HSE06 often makes so wide a gap too narrow, by a few tenths of an eV or, in the widest, by over 2 eV, so levels may lie further from one edge or both than is given, and one just inside the true gap may be missed. The edges' error also passes into the formation energies of charged states, and of those with a shallow or localised carrier.", "Another form of this crystal is 1 meV per atom lower, so this one may be unstable to a distortion that this supercell can't hold."]}, "run_times": {"this_property": ["Our DFT code, r²SCAN single point (16 atoms, 30 k-points): 10 s on 4 vCPUs (AMD EPYC).", "Our DFT code, HSE06 single point with band energies (16 atoms, 30 k-points, bands at 4 k-points): 1.8 min on 16 vCPUs (AMD EPYC).", "Our DFT code, r²SCAN single point with band energies (16 atoms, 64 k-points, bands at 4 k-points): 16 s on 4 vCPUs (AMD EPYC).", "Our DFT code, r²SCAN DFPT Γ-point phonons, permittivity and Born charges with their ground state (16 atoms, 48 k-points, further k-points of its own for the field's response): 88 s on 16 vCPUs (AMD EPYC).", "pydefect, finite-size charge corrections, 12 runs: 2 to 5 s each on 4 vCPUs, summing to 32 s.", "Its runs, timed or not, include those on the perfect crystal, and any on an element, but not those behind its hull of competing phases."]}}